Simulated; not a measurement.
{"formula": "Eu2Si", "space_group": "Pnma", "property": "magnetic ordering temperature, exchange couplings and magnons", "method": {"name": "r²SCAN+U (U = 5.4 eV on Eu) linear response, with a classical Monte Carlo", "program": "The DFT code and UppASD 6.0.2"}, "notes": ["These values belong to the calculated collinear order, which may well not be the real one, and another order would have others.", "The spins are turned slightly, with all the electrons free to relax, and the energy is mapped on E = −Σ J e·e over pairs of unit vectors, so a positive J favours parallel spins.", "The model leaves out anisotropy, which can hold a collinear order against a small gain.", "The Curie–Weiss temperature is much rougher than an ordering temperature, and can have the wrong sign where couplings compete.", "A coupling's neighbours are the number of such pairs that an atom of its first site has, on average.", "An element's sites are numbered as they come in the structure.", "The remaining notes are on the crystal's structure and ground state.", "r²SCAN puts Eu's filled 4f levels too high, which narrows the gap of a compound of divalent Eu or closes it, and its volume can be 5% too small.", "r²SCAN can choose the wrong magnetic order in a metal."], "caution": "Some of these results are doubtful; see the notes after them.", "values": {"curie_temperature_K": null, "mean_field_temperature_K": null, "curie_weiss_temperature_K": -34, "model_keeps_the_order": false, "magnon_bandwidth_meV": null, "mean_spins_with_what_they_induce_μB": {"Eu1": 7.0, "Eu2": 7.0}, "chief_couplings": [{"pair": "Eu1–Eu2", "distance_Å": 3.59, "neighbours": 2, "J_meV": 3.26}, {"pair": "Eu1–Eu2", "distance_Å": 3.62, "neighbours": 2, "J_meV": 4.52}, {"pair": "Eu1–Eu2", "distance_Å": 3.71, "neighbours": 1, "J_meV": 1.34}, {"pair": "Eu1–Eu2", "distance_Å": 3.85, "neighbours": 1, "J_meV": 2.95}, {"pair": "Eu1–Eu2", "distance_Å": 5.76, "neighbours": 1, "J_meV": -2.58}, {"pair": "Eu1–Eu2", "distance_Å": 6.15, "neighbours": 2, "J_meV": -2.55}, {"pair": "Eu2–Eu2", "distance_Å": 3.68, "neighbours": 2, "J_meV": 1.33}, {"pair": "Eu2–Eu2", "distance_Å": 5.5, "neighbours": 4, "J_meV": -2.52}, {"pair": "Eu1–Eu1", "distance_Å": 4.03, "neighbours": 2, "J_meV": 2.37}]}, "structure": {"cell": {"a": 7.607, "b": 4.901, "c": 9.397}, "sites": [["Eu", "4c", 0.0256, 0.25, 0.1798], ["Eu", "4c", 0.1538, 0.25, 0.5759], ["Si", "4c", 0.246, 0.25, 0.8917]], "relaxed_in": "r²SCAN", "starting_structure": "a measured one from the Crystallography Open Database"}, "ground_state": {"method": "r²SCAN", "program": "dft", "energy_above_hull_meV_per_atom": 0, "magnetic_order": "ferromagnetic"}, "notes_on_the_results": {"notes": ["Europium's couplings are weak, so they can be sensitive to the PAW data, to the U, and to the orbitals on which that acts, which here are orthogonalised pseudo-atomic ones.", "In this calculation it is a metal. The moment on Si (0.13 μB) counts as induced, and not as a spin. Induced moments are by Hirshfeld's partitioning.", "All of one atom's couplings add up to: Eu1 −1.18, Eu2 −16.1 meV. The model fades them out between 12 and 24 Å, and each sum is of the faded ones, though the chief couplings are given whole. Couplings that aren't listed change these sums markedly.", "Cooled in UppASD, the model ends in another collinear order, 17 meV per spin below this order. In that state the Eu2–Eu2 pairs at 5.50 Å that are parallel in this order have a mean cosine of −1.00, and the Eu1–Eu2 pairs at 6.15 Å that are parallel in this order have a mean cosine of −1.00.", "In a classical Monte Carlo (UppASD) the cooled state orders at 72 K, against 101 K in mean field. Since that state isn't the collinear order that was calculated, neither of its temperatures is given as a value. Couplings from small turns may not hold so far from the calculated order, so they suggest only that turning some spins would lower it.", "The response is on a k-mesh of 256 points, with a smearing of 0.1 eV. The DFT code warned that this smearing is too wide for a gap on that mesh, so the couplings may be far from those at 0 K.", "A metal's distant couplings converge slowly. In our test on 142 metals of up to 16 atoms, by the force theorem, a k-mesh 1.5 times as fine, with the couplings faded out by 36 Å, changed the mean-field temperature by a median 1%. It changed those stiffnesses and magnon speeds that we would give as values by a median 3%, and one in ten by over 14%, and it reversed the order's stability against small turns in 9 of the metals.", "The remaining notes are on the crystal's structure and ground state.", "Its volume ends 5% smaller than in the measured structure from which it began, which is beyond the usual error."]}, "run_times": {"this_property": ["r²SCAN+U single point (12 atoms, 54 k-points, spin-polarised, light settings): 29 s on 4 vCPUs (AMD EPYC).", "r²SCAN+U single point with exchange couplings (12 atoms, 256 k-points, spin-polarised): 25 min on 16 vCPUs (Intel Xeon).", "UppASD, classical Heisenberg Monte Carlo temperature scan with the model's ground state (8 spins and 5,288 couplings per cell, supercells of some thousands of spins): 7.8 min on 2 vCPUs (AMD EPYC).", "Together these used 7.0 vCPU-hours."]}}